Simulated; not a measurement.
{"formula": "LiPaSeS2", "space_group": "P2_1/m", "property": "refractive index and optical absorption", "method": {"name": "r²SCAN by independent particles, moved to HSE06's gap, without excitons, local fields, phonons or spin–orbit coupling", "program": "dft", "known_error": "In our tests on 54 crystals with direct gaps over 1.2 eV, it missed the refractive index measured below the gap by 3% on average, while Abbe numbers were about a quarter too high, and absorption near the edge was often only half the measured."}, "notes": ["If p, d or f levels of Pa form a band edge, spin–orbit coupling mixes them, which can brighten a weak or forbidden transition, though not one that parity forbids, and can shrink the spread between polarisations. r²SCAN misplaces the f levels of Pa, so the transitions from or to them are unreliable.", "The onsets share the error of HSE06's gap. In our three tests on gaps that end in an empty f level, HSE06 without spin–orbit coupling lay 0 to 1.1 eV above the measured optical gap.", "The remaining notes are on the crystal's structure and ground state.", "Few compounds of Pa have been made, so a missing competing phase is likelier than usual.", "With spin–orbit coupling a gap in r²SCAN is usually too narrow, so it needn't be nearer the real one than the gap without."], "caution": "Some of these results are doubtful; see the notes after them.", "values": {"refractive_index_at_long_wavelengths": 2.95, "electronic_permittivity": 8.68, "refractive_index_at_589_nm": 3.55, "refractive_index_at_589_nm_by_polarisation": {"at 21° from a": 3.07, "along b": 3.59, "at 15° from c": 3.97}, "birefringence_at_long_wavelengths": 0.546, "birefringence_at_589_nm": 0.899, "abbe_number": null, "onset_of_direct_absorption_at_1_per_μm_eV": 1.37, "onset_above_band_gap_eV": 0.22, "onset_of_direct_absorption_at_10_per_μm_eV": 2.05, "direct_absorption_at_589_nm_per_μm": 15, "efficiency_of_an_ideal_solar_cell_0.5_μm_thick_by_direct_absorption_percent": 26.4}, "structure": {"cell": {"a": 7.577, "b": 3.873, "c": 7.862, "beta": 96.28}, "sites": [["Li", "2e", 0.1508, 0.25, 0.2967], ["Pa", "2e", 0.3719, 0.25, 0.7561], ["Se", "2e", 0.6871, 0.25, 0.5292], ["S", "2e", 0.3971, 0.25, 0.1256], ["S", "2e", 0.8504, 0.25, 0.1673]], "relaxed_in": "r²SCAN", "starting_structure": "a calculated one from the Alexandria database"}, "ground_state": {"method": "r²SCAN", "program": "dft", "energy_above_hull_meV_per_atom": 31, "magnetic_order": "none"}, "notes_on_the_results": {"notes": ["Every transition is moved up by 0.66 eV, which makes the least direct gap 1.34 eV, as in HSE06. The band gap in HSE06 is 1.15 eV, and without phonons nothing is absorbed between the two.", "The transition across r²SCAN's least direct gap, at Γ, is weak: its Kane energy 2|p|²/m is 0.25 eV, as a mean over polarisations. No transition at that point up to 3.0 eV higher has a mean Kane energy of 1 eV.", "Some polarisation reaches 1 per μm at 1.34 eV, and at 1.89 eV all of them do, a spread of 0.55 eV. The first polarisation lies along c and the last along a, 84° apart.", "Up to 8 eV, the mean ε₂, smoothed by 0.1 eV, has peaks of 9.2 at 2.9 eV and 7.4 at 6.9 eV.", "Light of 589 nm lies above the direct gap, so the index there is the real part of a complex one, which we haven't tested and which can change fast with the wavelength. The mean index rises by 0.0565 from 656 to 486 nm, for an Abbe number of 44.9, which doesn't count, since the crystal absorbs at or near those wavelengths.", "Sunlight (AM1.5G) offers 42.5 mA/cm² above the band gap of 1.15 eV, of which a film 500 nm thick on a mirror, with no reflection at its front, absorbs 33.8 by direct transitions. With only the radiative loss of a perfect absorber with that gap, a film's efficiency would be 26.4%.", "Spin–orbit coupling, which is left out, narrows the least direct gap by 0.18 eV, and may move the onsets by as much.", "The remaining notes are on the crystal's structure and ground state.", "In r²SCAN, a gap as narrow as this crystal's is often half the real one, or less."]}, "run_times": {"this_property": ["HSE06 single point with band energies (10 atoms, 72 k-points, bands at 4 k-points): 2.2 min on 16 vCPUs (Intel Xeon).", "r²SCAN single point with independent-particle optics (10 atoms, 150 k-points, 75-point k-mesh for the optics, 112 bands, k·p interpolation between the k-points): 85 s on 4 vCPUs (Intel Xeon).", "r²SCAN single point with independent-particle optics (10 atoms, 150 k-points, 1 k-point for the optics, 40 empty bands): 36 s on 4 vCPUs (Intel Xeon).", "Together these used 44 vCPU-minutes."]}}